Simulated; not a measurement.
{"formula": "FePt3", "space_group": "Pm-3m", "property": "the formation energy and the cohesive energy", "method": {"name": "the RPA on formation and cohesion, starting from the crystal as relaxed in r²SCAN", "program": "VASP 6.6.1", "as_run": ["VASP calculated the energy by the RPA, with exact exchange, on r²SCAN's orbitals, for the structure that r²SCAN relaxed, and moved no atom."], "in_general": "Exact exchange plus correlation in the random-phase approximation (RPA), on r²SCAN's orbitals, for the relaxed crystal, its elements and most free atoms, without vibrations. It takes metals and magnets. In our tests it missed 41 measured formation enthalpies by 0.05 eV per atom on average, and r²SCAN by 0.07. Twelve light insulators' cohesive energies were 0.1 to 0.4 eV per atom below the measurements in Goldzak et al. (2022). VASP gives the exchange and correlation energies. In a second check, our DFT code repeats them for the crystal and most elements, but no free atom. Our own scripts combine and extrapolate runs with several cutoffs, k-meshes, boxes and frozen cores.", "caveats": ["In our two tests on magnetic alloys the RPA was no surer than r²SCAN: both came within 0.02 eV per atom of CoPt's measured formation enthalpy, and bound FePt about 0.1 too strongly.", "The error is judged from the changes with the k-mesh and from tests against a second program. The cohesive energy's error also has an allowance for the free atoms, which is largest, and partly a guess, for an open d shell. Both errors leave out the RPA's own error."]}, "notes": ["VASP calculated the energy by the RPA, with exact exchange, on r²SCAN's orbitals, for the structure that r²SCAN relaxed, and moved no atom.", "In our two tests on magnetic alloys the RPA was no surer than r²SCAN: both came within 0.02 eV per atom of CoPt's measured formation enthalpy, and bound FePt about 0.1 too strongly.", "The energy of FePt₃ is raised by an estimated 0.01 eV per atom, in step with its pure elements' when their magnetism is taken from PBEsol's orbitals, which give truer moments.", "Each code has its own such shift, which cancels in a formation energy as far as the atoms keep their elements' moments.", "The error is judged from the changes with the k-mesh and from tests against a second program. The cohesive energy's error also has an allowance for the free atoms, which is largest, and partly a guess, for an open d shell. Both errors leave out the RPA's own error. The calculations went as far as 48 k-points for FePt₃."], "values": {"formation_energy_by_the_RPA_in_eV_per_atom": null, "cohesive_energy_by_the_RPA_in_eV_per_atom": null}, "structure": {"cell": {"a": 3.884}, "sites": [["Fe", "1a", 0, 0, 0], ["Pt", "3c", 0, 0.5, 0.5]], "relaxed_in": "r²SCAN", "starting_structure": "a measured one from the Crystallography Open Database"}, "notes_on_the_results": {"notes": ["Formation energy by the RPA: −0.38 ± 0.20 eV per atom, from ferromagnetic bcc Fe (space group Im-3m) and fcc Pt (space group Fm-3m), whose energies were found beforehand. r²SCAN makes the moments of metallic Fe too large, so the magnetic part of its energy is the RPA's on PBEsol's orbitals, which in VASP raises the metal's energy by 0.03 eV for each Fe atom. Solid Fe and Pt are as r²SCAN+rVV10 relaxed them.", "This result is too unsure to count as a result, since FePt₃'s electrons didn't settle in the same state in all of its runs.", "r²SCAN itself gives a formation energy of −0.299 eV per atom.", "Cohesive energy by the RPA: 5.62 ± 0.31 eV per atom, from free atoms, without zero-point motion. For comparison, it gives 4.2 ± 0.6 for ferromagnetic bcc Fe and 5.6 ± 0.3 for fcc Pt, in eV per atom.", "r²SCAN itself gives a cohesive energy of 5.73 eV per atom. All of these leave out spin–orbit coupling, which lowers a free atom of Pt, whose shell is open. That alone would make a measured cohesive energy lower, by up to about 0.42 eV per atom.", "FePt₃ was run with spin, in the magnetic order that it was relaxed in, and r²SCAN's orbitals give it up to 3.5 μB on an atom."]}, "run_times": {"this_calculation": ["Choice of k-meshes: 1 s on 4 vCPUs (AMD EPYC).", "VASP, r²SCAN ground state, 2 runs (8 atoms, spin-polarised): 3.1 min (18 k-points) and 1.9 h (3,888 k-points) on 16 vCPUs.", "VASP, RPA@r²SCAN total energy with its ground state (8 atoms, 18 k-points, 460 eV cutoff, all bands, 307 eV response cutoff, spin-polarised): 3.0 h on 32 vCPUs (AMD EPYC).", "VASP, RPA@r²SCAN total energy at reduced cutoffs with its ground state, 3 runs (8 atoms, 380 eV cutoff, bands to 220 eV, 150 eV response cutoff, spin-polarised): from 19 min (18 k-points) to 67 min (48 k-points) on 32 vCPUs (AMD EPYC), summing to 1.8 h.", "Together these used 185 vCPU-hours."]}}